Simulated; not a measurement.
{"formula": "Ba2AgSi3", "space_group": "Fddd", "property": "point defect", "of": {"defect": "N on Si's site", "site": ["Si", "16f", 0.125, 0.4653, 0.125]}, "method": {"name": "HSE06 supercell at one k-point, with the atoms held where r²SCAN left them after a search in PBEsol, and corrected for its size", "program": "VASP 6.6.1, with our DFT code for the band gap and the permittivities, and pydefect 0.10.1 for the correction", "known_error": "Twenty donors' levels were 0.13 eV from measured ones on average, but the eight deeper than 0.1 eV were 0.3 off and the worst 1.2; those tests had no host whose gap r²SCAN closes."}, "notes": ["Only the nearest neighbours are listed, so longer bonds may be left out.", "A shallow level's depth isn't the hybrid's own, since the model takes its mass and permittivity from the study in r²SCAN.", "The remaining notes are on the crystal's structure and ground state.", "In an intermetallic compound, boride, carbide or silicide of a transition metal, the gap in r²SCAN can be too wide as well as too narrow."], "caution": "Some of these results are doubtful; see the notes after them.", "structure": {"origin_choice": 2, "cell": {"a": 8.615, "b": 14.934, "c": 19.893}, "sites": [["Ba", "16g", 0.125, 0.125, 0.0006], ["Ba", "16g", 0.125, 0.125, 0.5004], ["Ag", "16f", 0.125, 0.292, 0.125], ["Si", "16f", 0.125, 0.4653, 0.125], ["Si", "32h", 0.114, 0.2953, 0.878]], "relaxed_in": "r²SCAN", "starting_structure": "a measured one from the Crystallography Open Database"}, "values": {"host_band_gap_eV": 0.17, "stable_charges": [1, 0], "transition_levels": [{"charges": "+1/0", "above_valence_band_eV": 0.16, "below_conduction_band_eV": 0.01, "kind": "shallow donor"}]}, "ground_state": {"method": "r²SCAN", "program": "our DFT code", "energy_above_hull_meV_per_atom": 0, "magnetic_order": "none"}, "notes_on_the_results": {"notes": ["Charges from +1 to −1 were calculated, in a supercell of 72 atoms whose images lie 12.4 Å apart. There, at one mean-value k-point, away from Γ, VASP relaxed twelve defect structures with PBEsol, and then, with r²SCAN, the best at each charge that the defect held. A relaxation stops, often at its first step in the second functional, once it is predicted to gain under 4 meV more in the first or 8 meV in the second, and that gain is counted. One that runs out of steps may have up to 50 meV left. The size correction (after Kumagai and Oba) uses a static permittivity of 27 to 41 by axis, from our DFT code's perturbation theory with r²SCAN. That functional gives this crystal a direct gap of only 0.11 eV, so the permittivity is a rough one, from a coarse k-mesh that avoids the points of high symmetry. Of two sites it is on the one that is lowest at a charge of +1, by 0.11 eV in PBEsol. Its other charges were started only there, and on another site its levels may differ.", "VASP then ran HSE06 on two of the defect's structures and on the perfect cell, with the atoms held. Those are the states that were stable in r²SCAN or might become so, and the hybrid hasn't tested any other charge. The valence-band top is the perfect cell's highest level, moved by r²SCAN's step from its k-point to the true top, and the gap of 0.2 eV is HSE06's by our DFT code.", "As the Fermi level rises through the gap, the defect's charge goes from +1 to 0. (+1/0) is shallow: no deeper state of its electron was found, and a hydrogen-like model with a calculated band mass of 0.79 free-electron masses binds it by roughly 0.011 eV. No negative state was found to be stable in the gap.", "Counting from the valence-band top, the study from r²SCAN's energies, in the same gap, has (+1/0) shallow, about 0.011 eV from the conduction-band bottom by a hydrogen-like model.", "At a charge of +1, it has 2 Si at 1.77 Å, where Si had 2 Si at 2.38 Å and 1 Ag at 2.59 Å (of which 1 Ag is now 3.81 Å away), and lies 0.8 Å off the site.", "In HSE06 some of the charge is in a band at a charge of 0, so that state is left out.", "These further numbers aren't settled. A state at a charge of 0 isn't counted, since some of the charge is in a band. If it is counted, then by HSE06's own states, at +1 and 0, (+1/0) lies 0.17 eV inside the conduction band. The energy of so spread an electron depends on the cell. At its one k-point, the perfect crystal's lowest empty level lies 0.31 eV above the conduction-band bottom, and the electron gains up to 0.07 eV by exchange with itself.", "The remaining notes are on the crystal's structure and ground state.", "Learned potentials relaxed some other structures of this formula and put them higher, and DFT didn't calculate them, so one may still be lower."]}, "run_times": {"this_property": ["Our DFT code, r²SCAN single point (24 atoms, 3×3×3 k-mesh): 19 s on 4 vCPUs (AMD EPYC).", "Our DFT code, HSE06 single point with band energies, 3 runs (24 atoms, 45 k-points): from 5.8 min (bands at 2 k-points) to 7.0 min (bands at 4 k-points) on 32 vCPUs (AMD EPYC), summing to 19 min.", "Our DFT code, r²SCAN single point with band energies (24 atoms, 45 k-points, bands at 4 k-points): 13 s on 16 vCPUs (AMD EPYC).", "Our DFT code, r²SCAN DFPT permittivity and Born charges with their ground state (24 atoms, 3×3×3 k-mesh): 11 min on 16 vCPUs (AMD EPYC).", "Our DFT code, r²SCAN DFPT Γ-point phonons with their ground state (24 atoms, 3×3×3 k-mesh): 77 min on 16 vCPUs (AMD EPYC).", "pydefect, finite-size charge corrections, 12 runs: 2 to 4 s each on 4 vCPUs, summing to 31 s.", "Its runs, timed or not, include those on the perfect crystal, and the semilocal search for the defect's structures."]}}